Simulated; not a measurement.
{"formula": "Mn2IrSi", "space_group": "F-43m", "property": "altermagnetism and spin splitting", "method": {"name": "r²SCAN", "program": "dft", "known_error": "Its classing of a given order agreed with a second analysis for all 137 antiferromagnets in our tests, so it is as sure as the calculated order and structure."}, "notes": ["These values belong to the calculated collinear order, which may well not be the real one, and another order would have others.", "In the calculated order, spins are opposed in 3/4 of the Mn1–Mn2 pairs at 2.58 Å. An element's sites are numbered as they come in the structure. The real crystal's pattern can be another.", "The values leave out spin–orbit coupling.", "The remaining notes are on the crystal's structure and ground state.", "r²SCAN can give a metal moments that are too large, or that the real one lacks, and can choose the wrong order.", "r²SCAN's large moments on Mn made several metals' volumes over 5% too large in our tests."], "caution": "The crystal's structure or ground state is in some doubt; see the notes after the results.", "values": {"is_altermagnet": false, "largest_spin_moment_within_a_sphere_μB": 3.52}, "structure": {"cell": {"a": 5.963}, "sites": [["Mn", "4a", 0, 0, 0], ["Mn", "4c", 0.25, 0.25, 0.25], ["Ir", "4b", 0.5, 0.5, 0.5], ["Si", "4d", 0.75, 0.75, 0.75]], "relaxed_in": "r²SCAN", "starting_structure": "a calculated one from the Open Quantum Materials Database"}, "ground_state": {"method": "r²SCAN", "program": "dft", "energy_above_hull_meV_per_atom": 148, "magnetic_order": "antiferromagnetic", "kind_of_order_is_decided_in_this_method": false}, "notes_on_the_results": {"notes": ["It isn't an altermagnet, since a translation takes one spin's atoms to the other's, which makes the two spins' bands the same at every k-point. None of the orders that were searched is one.", "The remaining notes are on the crystal's structure and ground state.", "The magnetic order is undecided, since the lowest states are too close to rank with confidence.", "In its magnetic order, a distortion strains the crystal by up to 0.3% and shifts atoms by up to 0.03 Å, which is averaged out in the structure that is given."]}}